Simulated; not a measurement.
{"film": "amorphous In–Ga–Zn oxide (In:Ga:Zn = 1:2:1)", "defect": "one N in place of an O", "series": "N atoms in place of O in amorphous In–Ga–Zn oxide (In:Ga:Zn = 1:2:1), from site to site", "method": "Plane-wave PAW DFT in our DFT code, at the one k-point (¼, ¼, ¼) and at the film's own fixed lattice. r²SCAN found the structures, with the middle of a smooth cutoff at 330 eV in the searches and then at 540 eV. HSE06, DD-PBE0 and HISS are single points at those structures, at 510 eV. DD-PBE0 has 1/ε∞ = 0.287 of exact exchange, by the film's calculated ε∞, and HISS is a double range-separated hybrid. An even number of electrons was relaxed without spin, and then tested for a lower magnetic state in r²SCAN, but not in the hybrids. \"HSE06, relaxed\" is no single point, but has each structure converged again in HSE06. At each charge DFT relaxed starting structures about the site. Where a first round of those gave a form of the wanted sort, with an even number of electrons, a learned potential proposed more. The lowest form of that sort was taken, which needn't be the lowest in the cell. Where hops were searched, it then settled, step by step, into any lower minimum that it reaches with its charge kept, either over less than 0.2 eV or, if that minimum is no hop away, by a way no higher than its lowest hop. The film wasn't annealed about it. At −1 it's the ion N³⁻ at the chosen O's site, or within 2.5 Å of it. At 0 that N has one hole, and at +1 it's bonded to a neighbouring O, wherever the two then lie. A lone N with two holes, or one that is bonded to several O, wasn't searched. A single hole counts as trapped if two atoms have at least 0.45 of its spin in r²SCAN, by Hirshfeld's moments. r²SCAN tends to spread a hole, and to distort the film too little about it. It may find none where a hybrid would, and the hybrids' single points may bind one too weakly. That, or a missed form, would make the correlation energy U too low. A formation energy has the Fermi level at the same method's conduction edge, counts N from ½N₂ and O from ½O₂ at rest, and has Kumagai and Oba's correction for a charge's images. A level (q/q′) is the Fermi level at which those charges' lowest forms tie. Unless they say otherwise, levels are counted from the same method's conduction edge in the perfect cell, with its atoms at rest, so a positive one is in the band. The valence edge is that cell's highest filled level, and a level under it means that the holes would rather be in the band. Two charges' forms may lie at different places, and what is calculated from both then includes the energy of that move. The edges are from a 2×2×2 mesh through Γ. Electrons that spread over more than a quarter of the atoms are the band's, and give no value. Atoms' charges and spins, lengths and harmonic wavenumbers are r²SCAN's, the last with all but the defect's own atoms held. A free energy adds the ideal gases, those atoms' modes and an O₂'s spin states, less the chosen O's three modes for each O of the film that those atoms include or replace, and no other change in the film's vibrations or edges. To see whether the glass itself had relaxed, each of r²SCAN's forms was undone and relaxed, which can miss a gain. A form one hop away wasn't, and may include one. It's the end of a hop that was recorded, and others may end lower. In, Ga and Zn count as bonded to O, F or N within 2.65, 2.35 and 2.5 Å, and to Cl within 0.35 more. Two anions are bonded within 2.1 Å, or 2.3 with Cl. A metal's count of O leaves out an added O₂. Its bond to O is broken or made if it passes that length by 0.15 Å on both sides. Coordinates are in Å from the middle of the defect's anions, or from the O that has most of a lone hole, as are a form's distances to the chosen site and to other forms. The film's change leaves out any atom that is added or taken out, with its bonds.", "film's_making": "The film is modelled by 8 cubic, periodic and stoichiometric cells of 171 atoms, with no surface and no hydrogen of their own. A learned potential cooled each from a melt, at 10 K/ps from 1,900 to 700 K, at no pressure. r²SCAN relaxed the cells to zero pressure, though a cube keeps a shear stress of about 1 GPa, and aged them: it put a vacancy (neutral, and +2) or a proton at each O, or a hydride beside each metal atom, relaxed, undid that and relaxed again, and kept any form that was over 0.04 eV lower with no O–O or metal–metal bond. A wider search can still find lower ones. A sputtered or ALD film isn't made so, and its structure may differ.", "known_errors": "At 30 sites of ten such defects in three compositions, r²SCAN's search was repeated with up to twice the starts and other random shakes. Of their 55 forms, 51 kept their energy within 0.05 eV. The other four differed by 0.3 to 0.5 eV (20 to 35% of r²SCAN's mean gap), two each way, so a search can miss a lower form. In cells four times as large, relaxed again in r²SCAN at the lower cutoff and with no new search, 55 formation energies moved by 0.13 eV, and 39 levels by 0.12 (root mean squares; both about 9% of that gap). Those of charged added O, of two holes and of two trapped electrons moved by up to 0.5. At the same structures, 16 r²SCAN levels differed in VASP by 0.04 eV, and 47 formation energies by 0.08 (root mean squares; 3 and 6% of that gap). From each method's conduction edge, 27 two-electron levels of added O, and of N, F or Cl in an O's place, lay on average 0.60 eV higher in r²SCAN than in the RPA with G₀W₀'s edge, and 0.42 higher in HSE06 (20 and 14% of G₀W₀'s gap). DD-PBE0's and HISS's differed from the RPA's by 2 and 4% of it (root mean squares).", "lab_check": "No energy or level of this defect in an amorphous film was compared with a measurement, so those and their trends with composition are unchecked. In crystals, the enthalpies of making Zn₃N₂, GaN and InN from their metals' oxides and N₂, with O₂ given off, were compared with measured ones, at 298 K and with r²SCAN's harmonic modes. HSE06's were 8% too low (0.39 eV for each N; a root mean square), which misses our bar of 0.2 eV, DD-PBE0's 8%, r²SCAN's 6% and HISS's 3%. HSE06's changes between metals were off by 22% of the measured changes, within our bar of 50%. In crystalline ZnO, the (0/−1) level's depth under the conduction edge was compared with a measured optical threshold. HSE06's was 45% too shallow (0.95 eV), which misses our bar of 0.3 eV, r²SCAN's 72%, DD-PBE0's 30% and HISS's 27%, though a threshold can overstate a level's depth. There HSE06 puts most of the neutral form's hole on N, as is observed. The level's change between oxides is unchecked. HSE06's gap of amorphous InGaZnO₄ is 21% under measured ones, and DD-PBE0's and HISS's are 8 to 9% over.", "cell": {"atoms": "In18 Ga36 Zn18 O99", "side_Å": 12.97, "film's_density_g/cm³": 5.66}, "site": "cell 4, site 139 (Ga3), an O that was chosen at random, apart from its cell's others", "that_O_in_the_perfect_film": {"its_metals_(and_how_many_O_each_has)": "Ga at 1.82 Å (4 O), Ga at 1.85 Å (4 O), Ga at 2.09 Å (5 O)", "Bader_charge_e": -1.32, "electron's_potential_energy_over_the_mean_at_O_eV": -0.16, "atoms_within_3.5_Å_of_it_xyz": "O 0.00 0.00 0.00; Ga -0.66 -1.11 1.28; Ga 1.03 1.47 0.45; Ga -0.89 0.23 -1.87; O 0.80 0.56 -2.55; O 0.31 2.70 -0.78; O -2.26 1.24 -1.21; O -2.49 -0.57 1.58; O 2.82 0.96 0.46; O 0.53 -1.39 2.65; O -1.18 -2.76 0.48; O -1.17 -1.54 -2.36; O -0.96 0.96 2.88; O 1.05 2.64 1.85; Zn -3.29 0.78 0.27"}, "cell's_gap_eV": {"r²SCAN": 1.41, "HSE06": 2.56, "DD-PBE0": 3.64, "HISS": 3.5, "HSE06, relaxed": 2.61}, "calculated_static_permittivity_in_the_correction": 12.2, "charges": [{"charge": "+1", "starting_structures": "42", "it_is": "N bonded to an O", "bonds": ["O–N at 1.477 Å"], "its_anions": [{"atom": "O", "its_metals_(and_how_many_O_each_has)": "Zn at 1.91 Å (5 O)", "Bader_charge_e": -0.81}, {"atom": "N", "its_metals_(and_how_many_O_each_has)": "Ga at 1.95 Å (3 O), Ga at 1.97 Å (3 O), Ga at 1.98 Å (3 O)"}], "from_the_chosen_site_Å": 1.05, "film's_change": {"furthest_move": "O by 2.56 Å", "move_over_0.5_Å": "5 O, 1 Zn and 2 Ga", "bonds_broken": "2 In–O, 4 Ga–O and 1 Zn–O", "bonds_made": "1 In–O, 2 Ga–O and 1 Zn–O"}, "its_own_atoms'_wavenumbers_cm⁻¹": [854, 633, 615, 441, 309, 203], "of_which_the_images'_correction_in_r²SCAN_eV": 0.11, "to_add_for_a_free_energy_eV": {"against": "1 bar of N₂ and 0.2 bar of O₂"}}, {"charge": "0", "starting_structures": "7, of which 1 shared their charge with a band, or had no bond to hold it", "its_anions": [{"atom": "N", "its_metals_(and_how_many_O_each_has)": "Ga at 1.92 Å (3 O), Ga at 1.93 Å (3 O), Ga at 1.94 Å (3 O)", "Bader_charge_e": -1.19}], "atoms_with_at_least_0.1_of_the_hole's_spin": [{"atom": "N", "its_metals_(and_how_many_O_each_has)": "Ga at 1.92 Å (3 O), Ga at 1.93 Å (3 O), Ga at 1.94 Å (3 O)", "Bader_charge_e": -1.19, "is_the_defect's_own_atom": true}, {"atom": "O", "its_metals_(and_how_many_O_each_has)": "Ga at 1.84 Å (3 O), Zn at 1.93 Å (4 O), Zn at 2.01 Å (4 O)", "Bader_charge_e": -1.25, "spin": 0.12, "from_the_first_Å": 2.65, "is_the_defect's_own_atom": false}], "from_the_chosen_site_Å": 0.3, "film's_change": {"furthest_move": "O by 3.37 Å", "move_over_0.5_Å": "6 O, 3 Ga, 2 Zn and 1 In", "bonds_broken": "1 In–O, 6 Ga–O and 3 Zn–O", "bonds_made": "1 In–O, 4 Ga–O and 2 Zn–O"}}, {"charge": "−1", "starting_structures": "25", "it_is": "a nitride ion", "its_anions": [{"atom": "N", "its_metals_(and_how_many_O_each_has)": "Ga at 1.82 Å (3 O), Ga at 1.85 Å (3 O), Ga at 1.87 Å (3 O)", "Bader_charge_e": -1.63}], "from_the_chosen_site_Å": 0.29, "film's_change": {"furthest_move": "O by 0.71 Å", "move_over_0.5_Å": "1 O", "bonds_broken": "1 Ga–O", "bonds_made": "1 Ga–O"}, "its_own_atoms'_wavenumbers_cm⁻¹": [795, 700, 319], "highest_filled_Kohn–Sham_level,_where_it's_over_the_valence_edge_and_lies_at_the_defect,_from_the_conduction_edge_eV": {"r²SCAN": -1.01, "HSE06": -1.95, "DD-PBE0": -2.98, "HISS": -2.79, "HSE06, relaxed": -1.94}, "of_which_the_images'_correction_in_r²SCAN_eV": 0.12, "to_add_for_a_free_energy_eV": {"against": "1 bar of N₂ and 0.2 bar of O₂", "100 °C": -0.05}}], "between_the_charges'_forms_in_r²SCAN_Å": {"+1 and 0": 1.0, "+1 and −1": 0.8, "0 and −1": 0.5}, "formation_energy_of_this_site's_bare_vacancy,_before_any_settling_elsewhere,_by_charge_eV": {"+2": {"r²SCAN": 4.15, "DD-PBE0": 5.36, "HISS": 5.44, "HSE06, relaxed": 4.5}, "0": {"r²SCAN": 3.49, "HSE06": 3.27, "DD-PBE0": 3.32, "HISS": 3.56, "HSE06, relaxed": 3.28}}, "notes": ["At charge +1, the film doesn't go back once the defect is undone, but in r²SCAN stays 0.08 eV over where it began."], "note_on_the_runs": "A run of rough relaxations has up to four, with the time of all and the steps of the longest.", "run_times": ["rough r²SCAN relaxations of a search, in our DFT code, 41 runs (171 atoms): 92 to 2,064 s each on 4 vCPUs (AMD EPYC, Intel Xeon).", "relaxations with a learned potential, and not DFT, 2 runs (171 atoms): 6 to 8 s each on one shared H100.", "r²SCAN relaxation and single point, in our DFT code, 5 runs (171 atoms): 204 to 363 s each on 8 vCPUs (AMD EPYC, Intel Xeon).", "single points in HSE06, DD-PBE0, HISS, with the search for lower states, in our DFT code, 3 runs (171 atoms): 44 to 90 s each on one H100.", "HSE06 relaxation and single point, in our DFT code, 3 runs (171 atoms): 25 to 43 s each on one H100.", "r²SCAN force constants by finite differences, in our DFT code, 3 runs (171 atoms): 275 to 643 s each on 8 vCPUs (AMD EPYC, Intel Xeon).", "the molecule N₂ in each method, with its modes, in our DFT code (2 atoms): 206 s on 8 vCPUs (AMD EPYC).", "the molecule O₂ in each method, in our DFT code (2 atoms): 88 s on one H200.", "rough r²SCAN relaxations of a search, in our DFT code (171 atoms): 12 s on one H200.", "r²SCAN relaxation and single point, in our DFT code (171 atoms): 13 s on one H200.", "single points in HSE06, DD-PBE0, HISS, with the search for lower states, in our DFT code (171 atoms): 73 s on one H200.", "HSE06 relaxation and single point, in our DFT code (171 atoms): 22 s on one H200.", "single points in r²SCAN, HSE06, DD-PBE0, HISS, with the search for lower states, in our DFT code (171 atoms): 143 s on one H200.", "single points in HSE06, with the search for lower states, in our DFT code (171 atoms): 35 s on one H200."]}